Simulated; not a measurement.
{"formula": "Dy(IO3)3", "space_group": "P2_1/c", "property": "doping limits", "method": {"name": "r²SCAN supercells of the charged native defects, at one k-point, corrected for their size, and set against HSE06's band edges", "program": "VASP 6.6.1, with our DFT code for the band edges and the permittivity, and pydefect 0.10.1 for the correction", "known_error": "Where two crystals' limits differed by 0.75 eV or more, the one with the lower value had reached the higher measured carrier density in 26 of 26 p-type pairs, mostly against three oxides, and 36 of 47 n-type ones, and in wide gaps the limits can be too hopeful by 0.7 eV or more."}, "notes": ["The limits are from vacancies of Dy, I and O; the vacancy of a whole IO₃ ion; interstitial Dy, I and O; the antisites O on Dy, O on I, Dy on O, I on O, I on Dy and Dy on I. Of the sites of O, only three were calculated. Net charges are in brackets, with any spin. With its electrons paired, each is taken at its usual charges, or, if it has none, at growing charges of both signs, up to one that is too great for it, and beyond 4 only as far as its ions' full charges lead. Unpaired electrons are tried where one of those states has a level for them. A listed state needn't be the defect's stable one anywhere in the gap, and at a high charge may include carriers that the host traps beside it. No molecular ion was calculated as an interstitial. The supercell has 104 atoms, and its images lie 11.1 Å apart. There, at one mean-value k-point, away from Γ, VASP relaxed 151 defect structures with PBEsol, and then, with r²SCAN, each defect's best at each charge that it held. A relaxation stops, often at its first step in the second functional, once it is predicted to gain under 4 meV more in the first or 8 meV in the second, and that gain is counted. One that runs out of steps may have up to 50 meV left. The size correction (after Kumagai and Oba) uses a static permittivity of 8.3 to 9.8 by axis.", "A limit is the Fermi level at which the first of these native defects costs nothing, and says nothing of whether a dopant dissolves or is shallow. The growth may be as rich in I as the element is at 0 K, and isn't limited by the hot gas.", "The remaining notes are on the crystal's structure and ground state.", "Dy is calculated as trivalent, with its 4f electrons held in the core, so their moment and levels are left out. Its PAW file is pslibrary's, regenerated with an added f projector that was set by agreement with VASP.", "The gap in r²SCAN is usually too narrow, but the 4f levels that are left out, above all Pr's and Tb's, can really lie inside a wide gap, and make the real one narrower still.", "The ground state's values with spin–orbit coupling are our DFT code's without it, plus the changes that VASP finds in r²SCAN, since our DFT code can't add it with our PAW files that hold 4f electrons in the core."], "caution": "Some of these results are doubtful; see the notes after them.", "values": {"host_band_gap_eV": 4.9, "p_type_limit_above_valence_band_eV": 1.21, "n_type_limit_below_conduction_band_eV": null, "growth_for_these_limits": "the one that needs the least gas", "are_only_lower_bounds": true}, "structure": {"cell": {"a": 7.072, "b": 8.544, "c": 13.354, "beta": 99.3}, "sites": [["Dy", "4e", 0.17, 0.2426, 0.1452], ["I", "4e", 0.1641, 0.704, 0.1107], ["I", "4e", 0.2683, 0.025, 0.8894], ["I", "4e", 0.3298, 0.5448, 0.8558], ["O", "4e", 0.0206, 0.5268, 0.3893], ["O", "4e", 0.0313, 0.167, 0.4915], ["O", "4e", 0.1503, 0.6971, 0.8233], ["O", "4e", 0.1489, 0.5236, 0.1807], ["O", "4e", 0.2217, 0.2119, 0.8234], ["O", "4e", 0.3221, 0.0847, 0.0201], ["O", "4e", 0.3369, 0.0307, 0.2296], ["O", "4e", 0.3664, 0.6633, 0.0474], ["O", "4e", 0.4675, 0.1716, 0.6399]], "relaxed_in": "r²SCAN", "starting_structure": "a calculated one from the Materials Project"}, "ground_state": {"method": "r²SCAN", "program": "our DFT code", "energy_above_hull_meV_per_atom": 0, "magnetic_order_without_4f_moments": "none"}, "notes_on_the_results": {"notes": ["Aligned by the mean electrostatic potential, HSE06's valence-band top lies 0.59 eV below r²SCAN's, and its conduction-band bottom 0.37 eV above r²SCAN's, whose gap is 3.94 eV with the supercell's settings. These values leave out spin–orbit coupling, which narrows the ground state's gap by 0.05 eV. The 4f electrons of Dy are held in the core, so any band edge, level or trapping that they would bring is left out. The chemical potentials are bounded by the crystal's competing phases, calculated in our DFT code with r²SCAN at 0 K, and by O₂ at 1000 K and 1 bar, with free energies from CODATA and the NIST-JANAF tables. Any lower form of its own formula is ignored.", "p-type limit: 1.21 eV, counted from the valence-band top into the gap. With the Fermi level there, the O vacancy (2+) costs nothing. This is with chemical potentials, counted from the elements at 0 K, of −9.43 eV for Dy, 0.00 eV for I and −0.49 eV for O, in equilibrium with elemental I and solid DyO(IO₃) (structure by analogy). By these energies the crystal can't form from O₂ at 1000 K and 1 bar (−1.10 eV for O), so the growth that needs the least of that gas is taken, whether or not it is the best. For p-type doping it is usually the worst. The limit depends on how stable solid DyO(IO₃) really is, for which only a predicted structure was used.", "In that growth, with the Fermi level at the valence-band top, the formation energies, in the order in which the donors would pin it, are −2.43 eV for the O vacancy (2+), −1.19 eV for the IO₃ vacancy (+), −2.16 eV for Dy on O (3+), −2.59 eV for Dy on O (4+, spin 1/2), −1.73 eV for I on O (3+), −2.84 eV for I on O (5+), −2.24 eV for I on O (4+, spin 1/2), −2.60 eV for interstitial I (5+), −2.90 eV for I on O (6+, spin 1/2), −3.39 eV for I on O (7+), −2.34 eV for interstitial I (6+, spin 1/2), −1.22 eV for interstitial I (4+, spin 1/2), −0.42 eV for I on O (2+, spin 1/2), −0.20 eV for the O vacancy (+, spin 1/2), −0.17 eV for I on Dy (2+), 0.28 eV for I on O (+), 0.57 eV for Dy on O (2+, spin 1/2), 1.54 eV for I on Dy (+, spin 1/2), 4.65 eV for O on Dy (3+), 5.12 eV for O on Dy (2+, spin 1/2), 2.60 eV for Dy on O (+), 5.16 eV for O on I (+) and 6.35 eV for O on Dy (+, spin 1). Where a defect costs more at a greater charge, by these energies it never takes that charge with the Fermi level in the gap. For interstitial Dy (3+), a lower form of interstitial I (5+), O on Dy (4+) and Dy on O (5+) there is only a rough estimate from PBEsol, by which each would pin the Fermi level later. Around the O vacancy (2+), one I atom nearby moves 1.0 Å away from the site, and then has 3 O at 1.78 to 1.94 Å.", "n-type limit: not settled, since a calculation gave no energy for the I vacancy (5−) and Dy on I (2−) and the whole cell rearranged around one form of O on I (5−), which might pin first. The structures that did settle put it at 1.21 eV or more, counted from the conduction-band bottom into the gap. With the Fermi level at that value, interstitial O (2−) costs nothing. This is in the same growth. The limit depends on how stable solid DyO(IO₃) really is, for which only a predicted structure was used.", "In that growth, with the Fermi level at the conduction-band bottom, the formation energies, in the order in which the acceptors would pin it, are −2.41 eV for interstitial O (2−), −3.09 eV for the Dy vacancy (3−), −2.05 eV for I on O (3−), −3.39 eV for O on I (5−), −1.66 eV for O on I (3−), −1.57 eV for O on I (4−, spin 1/2), −1.06 eV for O on Dy (3−), −1.41 eV for O on Dy (4−, spin 1/2), −0.69 eV for O on I (2−, spin 1/2), −0.45 eV for I on O (2−, spin 1/2), 0.01 eV for interstitial O (−, spin 1/2), 0.05 eV for the Dy vacancy (2−, spin 1/2), 0.44 eV for O on Dy (2−, spin 1/2), 0.38 eV for I on O (−), 2.06 eV for O on I (−, spin 1), 3.67 eV for O on Dy (−) and 4.25 eV for Dy on O (−). Where a defect costs more at a greater charge, by these energies it never takes that charge with the Fermi level in the gap. For O on I (7−), O on I (6−), a lower form of Dy on O (−) and Dy on O (3−) there is only a rough estimate from PBEsol, by which each would pin the Fermi level later. Interstitial O (2−) has 1 I at 1.83 Å, and one O atom has moved 0.9 Å off its site.", "HSE06 often falls short in a gap this wide. DD-RSH-CAM, a hybrid whose exact exchange follows the crystal's screening in r²SCAN, puts the band edges 6.3 eV apart, by our DFT code and without spin–orbit coupling. In oxides that is often 0.5 eV or more too wide. With its edges in place of HSE06's, the same defects would give a p-type limit of 2.14 eV. In our tests on four oxides and nitrides, published n-type limits lay within about 0.2 eV of DD-RSH-CAM's, and three p-type ones between the two hybrids'.", "O on I (3+) and O on I (2+) are left out, since each doesn't hold that charge here, and takes electrons from the valence band or from distant atoms. O on Dy (5−) is left out, since it gave no energy, so a limit may in truth lie deeper in the gap. Whether a defect holds a charge was tested only in PBEsol or r²SCAN, so a state that is left out might be held with the Fermi level between r²SCAN's band edge and HSE06's. One of the runs for each of O on Dy (3+), Dy on O (+), Dy on O (3+), I on O (7+), O on I (3−), O on I (5−) and O on I (7−) gave no usable energy, so a cheaper form may have been missed.", "Another form of this crystal is 5 meV per atom lower, so this one may be unstable to a distortion that this supercell can't hold."]}, "run_times": {"this_property": ["Our DFT code, r²SCAN single point (52 atoms, 18 k-points): 11 s on 16 vCPUs (AMD EPYC).", "Our DFT code, HSE06 single point with band energies (52 atoms, 12 k-points, bands at 3 k-points): 6.0 min on 32 vCPUs (AMD EPYC).", "Our DFT code, r²SCAN single point with band energies (52 atoms, 24 k-points, bands at 4 k-points): 29 s on 16 vCPUs (AMD EPYC).", "Our DFT code, r²SCAN DFPT Γ-point phonons, permittivity and Born charges with their ground state (52 atoms, 18 k-points, 32-point k-mesh for the field's response in a reduced basis): 1.8 h on 16 vCPUs (AMD EPYC).", "pydefect, finite-size charge corrections, 175 runs: 2 to 4 s each on 4 vCPUs, summing to 7.8 min.", "Our DFT code, r²SCAN DFPT permittivity and Born charges with their ground state (52 atoms, 18 k-points, 32-point k-mesh for the field's response in a reduced basis): 13 min on 16 vCPUs (AMD EPYC).", "Our DFT code, RPA@r²SCAN dielectric matrix at one q-point with its ground state (52 atoms, 2 k-points, 3,322 empty bands, 100 eV screening cutoff): 7.1 min on 16 vCPUs (Intel Xeon).", "Our DFT code, DD-RSH-CAM single point (52 atoms, 12 k-points): 9.6 min on 32 vCPUs (Intel Xeon).", "Our DFT code, DD-RSH-CAM's screened stand-in single point with band energies (52 atoms, 12 k-points, bands at 3 k-points): 11 min on 32 vCPUs (Intel Xeon).", "Its runs, timed or not, include those on the perfect crystal, and any on an element, but not those behind its hull of competing phases."]}}